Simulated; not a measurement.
{"formula": "Ca2Pt3O8", "space_group": "R-3m", "property": "orbital make-up of the electronic states", "method": {"name": "r²SCAN, with Löwdin's projections of the states", "program": "our DFT code", "known_error": "In our tests on 61 crystals, our DFT code and VASP agreed within 0.05 eV on a centre and 1 point on a share nine times in ten, but another choice of orbitals often changes a share by 10 to 60% of itself, and typically moves a centre by 0.1 eV, or by 0.3 for an early metal's d and 0.7 for a metal's p."}, "notes": ["Our DFT code projects the states on free atoms' orbitals, made orthogonal by Löwdin's method, and our own script averages over energy, so counts and shares are approximate.", "A shell's centre is the mean energy of the middle 80% of its filled states, over all its element's atoms, and its marks are the means around their 10% and 90% points. Its count includes its share of the bonds, so a formally empty shell has one too.", "What a shell has below the lowest energy that is counted, as in the 2s bands of N, O and F, is left out, so its count can be short.", "Energies are from the valence-band top, and states are counted down to −12 eV. A shell may have gaps between its marks, so its centre is a mean and needn't be a level. Weight in a distant band can pull a mark far out, and the centre too.", "The shares of the highest filled and the lowest empty state are means over any states that are degenerate with them. Those within 0.3 eV can differ, since a flatter band nearby can outweigh that state.", "The rest of the states lies in shells that aren't named, such as most elements' outer s, or in no orbital, as between the atoms. Most metals' empty p shells aren't projected on, so their neighbours' counts and shares take in part of that weight.", "The empty d shell of Ca is projected on for the shares, and not for the counts.", "The d shell of Ca is wide enough to take in part of the neighbours' states, so its weight in the filled states can be too high.", "These states are calculated without spin–orbit coupling, which would split Pt 5d.", "The remaining notes are on the crystal's structure and ground state.", "In our tests on compounds of Rh, Ir, Pd, Pt or Au with oxygen or a halogen, the gap in r²SCAN was typically 30 to 50% narrower than HSE06's, which may itself be too wide."], "caution": "The crystal's structure or ground state is in some doubt; see the notes after the results.", "values": {"filled_shells": {"Pt 5d": {"electrons_per_atom": 7.6, "centre_eV": -4.02, "lower_mark_eV": -7.2, "upper_mark_eV": -1.0}, "O 2p": {"electrons_per_atom": 5.0, "centre_eV": -3.94, "lower_mark_eV": -6.9, "upper_mark_eV": -1.2}}, "shares_within_0.3_eV_of_the_valence_band_top_percent": {"O 2p": 51, "Pt 5d": 44, "Ca 3d": 2, "the rest": 4}, "shares_within_0.3_eV_of_the_conduction_band_bottom_percent": {"Pt 5d": 52, "O 2p": 32, "Ca 3d": 5, "the rest": 12}, "shares_of_the_highest_filled_state_percent": {"O 2p": 53, "Pt 5d": 42, "Ca 3d": 1, "the rest": 4}, "shares_of_the_lowest_empty_state_percent": {"Pt 5d": 52, "O 2p": 29, "Ca 3d": 6, "the rest": 13}}, "structure": {"cell": {"a": 6.223, "c": 15.366}, "sites": [["Ca", "6c", 0, 0, 0.3548], ["Pt", "9d", 0.5, 0, 0.5], ["O", "6c", 0, 0, 0.1045], ["O", "18h", 0.149, 0.851, 0.2377]], "relaxed_in": "r²SCAN", "starting_structure": "a measured one from the Crystallography Open Database"}, "ground_state": {"method": "r²SCAN", "program": "our DFT code", "energy_above_hull_meV_per_atom": 0, "magnetic_order": "none"}, "notes_on_the_results": {"notes": ["The remaining notes are on the crystal's structure and ground state.", "Learned potentials relaxed some other structures of this formula and put them higher, and DFT didn't calculate them, so one may still be lower."]}, "run_times": {"this_property": ["Our DFT code, r²SCAN single point with density of states, 2 runs (13 atoms, 5×5×5 k-mesh, 11×11×11 k-mesh for the density of states): 7 to 10 s each on 16 vCPUs (AMD EPYC).", "Of these, the runs added for the analysis of the shells used 1.9 vCPU-minutes.", "Of these, the runs added for the analysis of the band edges used 2.7 vCPU-minutes."]}}